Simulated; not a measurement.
{"formula": "Sr2NiTeO6", "space_group": "Fm-3m", "property": "band gap", "method": {"name": "HSE06, without phonons or spin–orbit coupling, but for the values that name the coupling", "program": "dft", "known_error": "In our tests on 44 magnetic insulators of 3d metals, HSE06 missed the measured gap, mostly an edge of absorption, by 0.7 eV on average, and was usually too wide."}, "notes": ["Whether the gap is direct is judged in the zone of the magnetic cell, which is twice as large as the crystal's primitive cell and folds its bands.", "Excitations within a partly filled d shell can absorb light far below this gap.", "That is with the moments along c, and is only an estimate, since a magnet's band edges may be other states in the two methods.", "The remaining notes are on the crystal's structure and ground state.", "r²SCAN+U can choose the wrong magnetic order, or give one to a crystal that really has none."], "values": {"band_gap_eV": 3.59, "gap_type": "direct", "least_direct_gap_eV": 3.59, "band_gap_with_spin_orbit_eV": 3.59, "sizes_of_the_largest_moments_within_atomic_spheres_μB": {"Ni": 1.72}}, "measured": ["Measured on Sr2NiTeO6 (C2/m): band gap 3.71 eV (powder, 298 K, diffuse reflectance).", "Measured on Sr2NiTeO6 (C2/m): band gap 3.97 eV (powder, diffuse reflectance).", "Measured on Sr2NiTeO6 (C2/m): optical gap 3.71 eV (from a Tauc plot for direct transitions, at 298 K, by diffuse reflectance, on a powder)."], "structure": {"cell": {"a": 7.917}, "sites": [["Sr", "8c", 0.25, 0.25, 0.25], ["Ni", "4a", 0, 0, 0], ["Te", "4b", 0.5, 0.5, 0.5], ["O", "24e", 0.2583, 0, 0]], "relaxed_in": "r²SCAN+U (U = 2.4 eV on Ni)", "starting_structure": "a calculated one from the Materials Project"}, "ground_state": {"method": "r²SCAN+U", "program": "dft", "energy_above_hull_meV_per_atom": 10, "band_gap_eV": 2.75, "band_gap_with_spin_orbit_eV": 2.76, "magnetic_order": "antiferromagnetic"}, "notes_on_the_results": {"notes": ["Spin–orbit coupling doesn't change the gap in r²SCAN+U on this structure, and so is taken not to change HSE06's.", "The remaining notes are on the crystal's structure and ground state.", "The crystal lies 10 meV per atom above another structure of this formula, one from the Materials Project in space group C2/m."]}, "run_times": {"this_property": ["HSE06 single point with band energies (20 atoms, 32 k-points, bands at 1 k-point, spin-polarised): 36 s on 16 vCPUs (AMD EPYC)."]}}